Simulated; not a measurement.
{"formula": "TiO(IO3)2", "space_group": "Cmc2_1", "property": "refractive index and optical absorption", "method": {"name": "r²SCAN+rVV10 by independent particles, moved to HSE06's gap, without excitons, local fields, phonons or spin–orbit coupling", "program": "dft", "known_error": "In our tests on 54 crystals with direct gaps over 1.2 eV, it missed the refractive index measured below the gap by 3% on average, while Abbe numbers were about a quarter too high, and absorption near the edge was often only half the measured."}, "notes": ["Local fields would lower the index and the absorption most for light polarised perpendicular to its chains. If p, d or f levels of I form a band edge, spin–orbit coupling mixes them, which can brighten a weak or forbidden transition, though not one that parity forbids, and can shrink the spread between polarisations.", "The onsets share the error of HSE06's gap. In our tests on 25 oxides of early transition metals to which it gave 2 to 4 eV, HSE06 missed the measured gap, mostly an edge of absorption, by 0.4 eV on average, and was usually too wide.", "Coordinates of k are in the reciprocal axes of the conventional cell.", "The remaining notes are on the crystal's structure and ground state.", "The gap in r²SCAN+rVV10 is typically 20 to 30% too narrow, by our tests."], "caution": "Some of these results are doubtful; see the notes after them.", "structure": {"cell": {"a": 10.173, "b": 8.062, "c": 7.186}, "sites": [["Ti", "4a", 0, 0.0054, 0], ["I", "8b", 0.2416, 0.3062, 0.2344], ["O", "4a", 0, 0.0752, 0.2328], ["O", "8b", 0.1369, 0.1678, 0.5429], ["O", "8b", 0.1378, 0.1701, 0.9266], ["O", "8b", 0.1695, 0.4918, 0.7356]], "relaxed_in": "r²SCAN+rVV10", "starting_structure": "a calculated one from the Materials Project"}, "values": {"refractive_index_at_long_wavelengths": 2.13, "electronic_permittivity": 4.54, "refractive_index_at_589_nm": 2.21, "refractive_index_at_589_nm_by_polarisation": {"along a": 2.1, "along b": 2.19, "along c": 2.33}, "birefringence_at_long_wavelengths": 0.2, "birefringence_at_589_nm": 0.23, "abbe_number": 20, "onset_of_direct_absorption_at_1_per_μm_eV": 3.9, "onset_above_band_gap_eV": 0.05, "onset_of_direct_absorption_at_10_per_μm_eV": 4.22, "direct_absorption_at_589_nm_per_μm": 0, "efficiency_of_an_ideal_solar_cell_0.5_μm_thick_by_direct_absorption_percent": 0.1}, "ground_state": {"method": "r²SCAN+rVV10", "program": "dft", "energy_above_hull_meV_per_atom": 8, "magnetic_order": "none"}, "notes_on_the_results": {"notes": ["Every transition is moved up by 1.00 eV, which makes the least direct gap 3.85 eV, as in HSE06. That is also its band gap.", "The transition across r²SCAN+rVV10's least direct gap, at the zone-boundary point k = (1, 0, 0), is weak: its Kane energy 2|p|²/m is 0.60 eV, as a mean over polarisations (0.00 along a, 1.8 along b and 0.00 along c). The first transition at that point whose mean Kane energy is 1 eV or more lies 0.05 eV higher.", "Some polarisation reaches 1 per μm at 3.87 eV, and at 4.21 eV all of them do, a spread of 0.35 eV. By axis, it is first reached at 4.21 eV along a, 3.87 eV along b and 3.90 eV along c.", "Up to 11 eV, the mean ε₂, smoothed, has peaks of 6.6 at 5.9 eV and 4.2 at 8.7 eV.", "Spin–orbit coupling, which is left out, narrows the least direct gap by 0.09 eV, and may move the onsets by as much."]}, "run_times": {"this_property": ["HSE06 single point with band energies (20 atoms, 48 k-points, bands at 4 k-points): 57 s on 16 vCPUs (AMD EPYC).", "r²SCAN+rVV10 single point with independent-particle optics, 2 runs (20 atoms, 60 k-points): 62 s (1 k-point for the optics, 43 empty bands) and 14 min (73 empty bands) on 4 vCPUs (AMD EPYC).", "Together these used 75 vCPU-minutes."]}}